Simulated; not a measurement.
{"formula": "CsTaS3", "space_group": "Pnma", "property": "electric field gradients and quadrupole couplings", "method": {"name": "r²SCAN+rVV10", "program": "dft", "known_error": "In our tests on 74 crystals, 83 quadrupole couplings of various elements lay typically 10% from the measured ones, and within 25% four times in five, though small ones can be far off."}, "notes": ["The gradients are for atoms at rest. Vzz is the tensor's principal value of largest size. A coupling is the size of eQVzz/h, for the isotope's tabulated quadrupole moment Q (Stone, IAEA, INDC(NDS)-0833, 2021). A site's number counts its element's sites in the structure's order.", "Spin–orbit coupling is left out, which can move the gradients at and beside Ta. In our tests it moved some heavy elements' by next to nothing, and Bi's in Bi₂Se₃ by over half.", "The remaining notes are on the crystal's structure and ground state.", "The gap in r²SCAN+rVV10 is typically 20 to 30% too narrow, by our tests."], "caution": "Some of these results are doubtful; see the notes after them.", "values": {"sites": {"Cs": {"Vzz_1e21_V_per_m2": -2.0, "asymmetry": 0.8, "isotope": "133Cs", "quadrupole_coupling_size_MHz": 0.166, "highest_NQR_line_MHz": 0.033}, "Ta": {"Vzz_1e21_V_per_m2": 19.2, "asymmetry": 0.07, "isotope": "181Ta", "quadrupole_coupling_size_MHz": 1471, "highest_NQR_line_MHz": 315}, "S1": {"Vzz_1e21_V_per_m2": 2.97, "asymmetry": 0.65, "Vzz_axis": "at 81° to its shortest bond (to Ta)", "isotope": "33S", "quadrupole_coupling_size_MHz": 4.98, "highest_NQR_line_MHz": 2.66}, "S2": {"Vzz_1e21_V_per_m2": -4.43, "asymmetry": 0.59, "Vzz_axis": "at 89° to its shortest bond (to Ta)", "isotope": "33S", "quadrupole_coupling_size_MHz": 7.43, "highest_NQR_line_MHz": 3.93}}}, "structure": {"cell": {"a": 6.167, "b": 7.209, "c": 12.965}, "sites": [["Cs", "4c", 0.1979, 0.25, 0.0754], ["Ta", "4c", 0.0369, 0.25, 0.7111], ["S", "4c", 0.1968, 0.25, 0.5586], ["S", "8d", 0.2402, 0.0224, 0.8033]], "relaxed_in": "r²SCAN+rVV10", "starting_structure": "a calculated one from the Alexandria database"}, "ground_state": {"method": "r²SCAN+rVV10", "program": "dft", "energy_above_hull_meV_per_atom": 0, "magnetic_order": "none"}, "notes_on_the_results": {"notes": ["By Löwdin's projections, S1's p orbital along the axis of Vzz holds 1.49 electrons, and the two across it 1.50 each on average; S2's p orbital along the axis of Vzz holds 1.61 electrons, and the two across it 1.49 each on average. These counts move charge from anions to cations, so they compare only between sites with like neighbours, and to about 0.03 electron. In our tests an imbalance of under 0.2 electron followed the gradient poorly.", "Where the asymmetry is near 1, Vzz's sign and axis say little.", "The remaining notes are on the crystal's structure and ground state.", "The crystal's relaxation began in space group P2_1/c with 20 atoms in the primitive cell, and ended within 0.03 Å of the higher symmetry of space group Pnma."]}, "run_times": {"this_property": ["r²SCAN+rVV10 single point with electric field gradients (20 atoms, 72 k-points): 21 s on 16 vCPUs (Intel Xeon).", "r²SCAN+rVV10 single point (20 atoms, 72 k-points): 15 s on 16 vCPUs (AMD EPYC).", "Together these used 9.6 vCPU-minutes."]}}